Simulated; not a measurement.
{"formula": "YbCmV2O8", "space_group": "I-4m2", "property": "effective masses", "method": {"name": "r²SCAN without spin–orbit coupling or phonons, as the bare bands' conductivity masses, averaged over each edge's carriers at 300 K", "program": "The DFT code and BoltzTraP2 26.3.1"}, "notes": ["A carrier's mass is the harmonic mean over directions.", "The distance to the next band is the least at one k-point, among the states within 0.1 eV of the edge.", "The masses are averaged over magnetic domains.", "A density-of-states mass is that of one band with both spins which would hold as many carriers.", "The moments are held in their order, which a real crystal may have lost at 300 K. Another order, even of nearly the same energy, can halve or double a heavy mass.", "Values are capped at 50 mₑ. A heavier mass is only rough, and the interpolation's noise can make it far too light.", "In reality an actinide's 5f bands are much changed by spin–orbit coupling and by correlation, which are left out, so the figures for any edge that is made of them are only a rough guide.", "Coordinates of k are in the reciprocal axes of the conventional cell.", "The remaining notes are on the crystal's structure and ground state.", "Nearly all the compounds of Cm from which the hull is built are copies of like elements' compounds, so a missing competing phase is likelier than usual.", "r²SCAN binds trivalent Yb too weakly, by about 0.6 eV for each Yb atom beyond its usual error, and divalent YbCl₂ by 0.4, in our tests against measurement. It also puts Yb's filled 4f levels too high, which narrows the gap of a compound of divalent Yb or closes it.", "Beside the open 4f shell of trivalent Ce, Eu or Yb, the gap in r²SCAN usually opens at the 4f levels, and was 4 to 8 times too narrow in our tests on five oxides.", "With spin–orbit coupling a gap in r²SCAN is usually too narrow, so it needn't be nearer the real one than the gap without.", "r²SCAN can choose the wrong magnetic order, or give one to a crystal that really has none."], "caution": "Some of these results are doubtful; see the notes after them.", "structure": {"cell": {"a": 7.175, "c": 6.316}, "sites": [["Yb", "2a", 0, 0, 0], ["Cm", "2c", 0, 0.5, 0.25], ["V", "2b", 0, 0, 0.5], ["V", "2d", 0, 0.5, 0.75], ["O", "8i", 0.1802, 0, 0.6762], ["O", "8i", 0.313, 0, 0.0817]], "relaxed_in": "r²SCAN", "starting_structure": "a guess, made by putting other elements into another crystal's structure, with its cell estimated from like compounds, by learned potentials and a fit to DFT's volumes"}, "values": {"electron_mass_mₑ": "over 50", "electron_masses_by_direction_mₑ": {"in the ab plane": "over 50", "along c": "over 50"}, "electron_density_of_states_mass_mₑ": 27, "effective_density_of_conduction_states_at_300_K_per_cm3": 3.6e+21, "conduction_bottom_at": "near k = (0, 0, 0.33)", "distance_to_the_next_conduction_band_of_its_spin_eV": 2.23, "distance_to_the_conduction_bottom_of_the_other_spin_eV": 2.34, "hole_mass_mₑ": 11, "hole_masses_by_direction_mₑ": {"in the ab plane": 16, "along c": 6.4}, "hole_density_of_states_mass_mₑ": 10, "effective_density_of_valence_states_at_300_K_per_cm3": 8.4e+20, "valence_top_at": "zone-boundary point k = (0.5, 0.5, 0)", "distance_to_the_next_valence_band_of_its_spin_eV": 0.0, "distance_to_the_valence_top_of_the_other_spin_eV": 0.9}, "ground_state": {"method": "r²SCAN", "program": "dft", "energy_above_hull_meV_per_atom": 7, "magnetic_order": "ferrimagnetic"}, "notes_on_the_results": {"notes": ["Spin–orbit coupling, which is left out, takes much of r²SCAN's gap, so the real masses may be far from these, and even several times lighter.", "Electrons, whose edge lies at a point near k = (0, 0, 0.33): 180 mₑ in the ab plane and 56 along c, with a harmonic mean of 100. Their density-of-states mass, that of one band with both spins which would hold as many carriers as all their valleys do, is 27.2 mₑ. At the edge's own wavevector, the next band of its spin lies 2.64 eV higher. Among the states within 0.1 eV of the edge, that vertical distance falls to about 2.23 eV. The other spin's edge lies about 2.34 eV higher.", "HSE06 puts the conduction bottom at Γ, so the electrons' masses may differ from these.", "HSE06 puts the valence top at Γ, so the holes' masses may differ from these.", "The gap of these bands, 0.23 eV, is well under HSE06's, 3.98, so their edges may be other states than the real ones, or have other shapes."], "on_the_method": {"known_error": "We have no test on magnets or on bands as narrow as its electrons' and holes', whose masses depend strongly on the functional, and whose real carriers often hop as small polarons."}}, "run_times": {"this_property": ["r²SCAN single point with band energies, 4 runs (12 atoms, 240 k-points, spin-polarised): from 1.8 min (bands at 64 k-points) to 2.7 min (bands at 320 k-points) on 16 vCPUs (Intel Xeon), summing to 9.2 min.", "r²SCAN single point with band energies (12 atoms, 240 k-points, bands at 1 k-point, spin-polarised): 7.2 min on 4 vCPUs (Intel Xeon).", "BoltzTraP2, band interpolation and Boltzmann transport (12 atoms, 8 bands, 316 irreducible k-points): 7 s on 4 vCPUs (AMD EPYC).", "Together these used 3.0 vCPU-hours."]}}